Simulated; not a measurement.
{"formula": "Pb3(PO4)2", "space_group": "C2/c", "property": "electronic permittivity and Born charges", "method": {"name": "HSE06 perturbation theory, with the ions held, on the structure from r²SCAN", "program": "dft", "known_error": "In our tests of HSE06 on 19 crystals without moments, the electronic permittivity was typically 2% from the measured one, and at worst 35% too low."}, "notes": ["The indices and the reflectance, at normal incidence, hold well below the gap and above the vibrations, and the polarisability is by Clausius and Mossotti's relation. A single permittivity is a mean over directions, and the single index and the reflectance follow from the mean electronic permittivity. The principal indices are listed lowest first, and the birefringence is their spread.", "Tensors have x along a and y in the plane of a and b, and a Born tensor is that of the atom at its site's listed position, with a row for each direction of the field. An element's sites are numbered in the structure's order.", "The structure's stability wasn't tested in HSE06.", "The values leave out spin–orbit coupling.", "The remaining notes are on the crystal's structure and ground state.", "The gap in r²SCAN is typically 20 to 30% too narrow, by our tests.", "With spin–orbit coupling a gap in r²SCAN is usually too narrow, so it needn't be nearer the real one than the gap without."], "caution": "Some of these results are doubtful; see the notes after them.", "structure": {"cell": {"a": 11.008, "b": 8.802, "c": 8.897, "beta": 113.11}, "sites": [["Pb", "4e", 0, 0.0869, 0.25], ["Pb", "8f", 0.1474, 0.4538, 0.9389], ["P", "8f", 0.2133, 0.2017, 0.6994], ["O", "8f", 0.134, 0.3022, 0.2374], ["O", "8f", 0.1589, 0.0817, 0.5612], ["O", "8f", 0.1579, 0.3609, 0.6429], ["O", "8f", 0.1734, 0.157, 0.8429]], "relaxed_in": "r²SCAN", "starting_structure": "a measured one from the Crystallography Open Database"}, "values": {"electronic_permittivity": 3.63, "refractive_index": 1.91, "principal_refractive_indices": [1.868, 1.92, 1.927], "birefringence": 0.059, "reflectance_below_the_gap": 0.097, "electronic_polarisability_Å3_per_formula_unit": 22.1, "electronic_permittivity_tensor": [[3.5, 0, 0.04], [0, 3.69, 0], [0.04, 0, 3.71]], "born_charges_e": [{"site": "Pb1", "mean": 3.34, "tensor": [[3.43, 0, 0.73], [0, 3.55, 0], [0.64, 0, 3.04]]}, {"site": "Pb2", "mean": 3.24, "tensor": [[2.72, 0.02, -0.18], [0.02, 3.39, 0.06], [-0.09, 0.13, 3.61]]}, {"site": "P", "mean": 3.58, "tensor": [[3.23, -0.5, -0.2], [-0.02, 3.93, -0.08], [-0.53, 0.12, 3.57]]}, {"site": "O1", "mean": -2.04, "tensor": [[-2.58, -0.56, -0.19], [-0.4, -2.05, -0.04], [-0.16, -0.21, -1.5]]}, {"site": "O2", "mean": -2.09, "tensor": [[-1.88, 0.38, -0.14], [0.23, -1.9, -0.66], [-0.06, -0.66, -2.48]]}, {"site": "O3", "mean": -2.12, "tensor": [[-1.43, 0.45, 0.23], [0.4, -2.89, 0.8], [0.27, 0.75, -2.05]]}, {"site": "O4", "mean": -2.23, "tensor": [[-1.77, -0.17, 0.12], [-0.17, -2.25, 0.5], [0.24, 0.39, -2.67]]}]}, "measured": ["Measured: refractive index 1.97."], "ground_state": {"method": "r²SCAN", "program": "dft", "energy_above_hull_meV_per_atom": 0, "magnetic_order": "none"}, "notes_on_the_results": {"notes": ["Those differ slightly, which adds to the error of any difference between the runs, and can by itself fail a check.", "The field's k-mesh was a little too coarse. So HSE06's response is corrected by two thirds of the change that r²SCAN shows from that mesh to a converged one, since HSE06's electronic permittivity changed by about that share in our tests. Uncorrected, the mean electronic permittivity is 3.60."]}, "run_times": {"this_property": ["HSE06 single point (26 atoms, 9 k-points): 17 s on 16 vCPUs (Intel Xeon).", "HSE06 DFPT permittivity and Born charges with their ground state (26 atoms, 9 k-points): 8.7 min on 16 vCPUs (Intel Xeon).", "r²SCAN DFPT permittivity and Born charges with their ground state (26 atoms, 9 k-points): 95 s on 16 vCPUs (Intel Xeon).", "r²SCAN DFPT permittivity and Born charges with their ground state (26 atoms, 30 k-points, further k-points of its own for the field's response): 26 s on 16 vCPUs (AMD EPYC).", "Together these used 2.9 vCPU-hours."]}}